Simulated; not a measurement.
{"formula": "Ba6PtCuAu2", "space_group": "R3", "property": "orbital make-up of the electronic states", "method": {"name": "r²SCAN, with Löwdin's projections of the states", "program": "our DFT code", "known_error": "In our tests on 61 crystals, our DFT code and VASP agreed within 0.05 eV on a centre and 1 point on a share nine times in ten, but another choice of orbitals often changes a share by 10 to 60% of itself, and typically moves a centre by 0.1 eV, or by 0.3 for an early metal's d and 0.7 for a metal's p."}, "notes": ["Our DFT code projects the states on free atoms' orbitals, made orthogonal by Löwdin's method, and our own script averages over energy, so counts and shares are approximate.", "A shell's centre is the mean energy of the middle 80% of its filled states, over all its element's atoms, and its marks are the means around their 10% and 90% points. Its count includes its share of the bonds, so a formally empty shell has one too.", "Energies are from the Fermi level, and states are counted down to −12 eV, or −17 for Ba 5p. A shell may have gaps between its marks, so its centre is a mean and needn't be a level. Weight in a distant band can pull a mark far out, and the centre too.", "Densities of states are of both spins, and are converged to about 5%, except beside narrow peaks and in dips. Those at the Fermi level are averaged over about 0.1 eV, so beside a steep edge they take in its tail.", "The rest of the states lies in shells that aren't named, such as most elements' outer s, or in no orbital, as between the atoms. Most metals' empty p shells aren't projected on, so their neighbours' counts and shares take in part of that weight.", "The empty d shell of Ba is projected on for the shares, and not for the counts.", "The d shell of Ba is wide enough to take in part of the neighbours' states, so its weight at the Fermi level can be too high.", "These states are calculated without spin–orbit coupling, which would split Au 5d, Ba 5p and Pt 5d."], "values": {"filled_shells": {"Ba 5p": {"electrons_per_atom": 6.0, "centre_eV": -14.34, "lower_mark_eV": -14.5, "upper_mark_eV": -14.2}, "Pt 5d": {"electrons_per_atom": 9.5, "centre_eV": -2.95, "lower_mark_eV": -3.1, "upper_mark_eV": -2.7}, "Cu 3d": {"electrons_per_atom": 9.9, "centre_eV": -2.76, "lower_mark_eV": -2.9, "upper_mark_eV": -2.7}, "Au 5d": {"electrons_per_atom": 9.9, "centre_eV": -4.76, "lower_mark_eV": -4.8, "upper_mark_eV": -4.7}}, "states_at_the_fermi_level_per_eV_per_atom": 0.63, "mean_states_per_eV_per_atom_in_ranges_from_the_fermi_level": {"−1.5 to 0 eV": 0.47, "−0.3 to 0 eV": 0.54, "0 to 0.3 eV": 0.66, "0 to 1.5 eV": 1.22}, "shares_at_the_fermi_level_percent": {"Ba 5d": 61, "Pt 5d": 1, "Au 5d": 1, "the rest": 37}, "states_at_the_fermi_level_per_eV_per_atom_of_its_element": {"Ba 5d": 0.65, "Pt 5d": 0.06, "Cu 3d": 0.024, "Au 5d": 0.02}}, "structure": {"cell": {"a": 8.078, "c": 22.607}, "sites": [["Ba", "9b", 0.0025, 0.3503, 0], ["Ba", "9b", 0.0243, 0.6727, 0.8374], ["Pt", "3a", 0, 0, 0.2558], ["Cu", "3a", 0, 0, 0.755], ["Au", "3a", 0, 0, 0.0759], ["Au", "3a", 0, 0, 0.5801]], "relaxed_in": "r²SCAN", "starting_structure": "a calculated one from the Alexandria database"}, "ground_state": {"method": "r²SCAN", "program": "our DFT code", "energy_above_hull_meV_per_atom": 61, "magnetic_order": "none"}, "notes_on_the_results": {"notes": ["Within 1.5 eV of the Fermi level the density of states, per eV and atom and averaged over about 0.1 eV, is highest (1.90) at +0.80 eV. Unaveraged, it is under 0.002, as in a gap or a very light band, from about −2.28 to −1.13 eV."]}, "run_times": {"this_property": ["Our DFT code, r²SCAN single point with density of states, 2 runs (10 atoms, 6×6×6 k-mesh, 10×10×10 k-mesh for the density of states): 91 s to 1.8 min each on 16 vCPUs (AMD EPYC).", "Of these, the runs added for the analysis of the shells (methods run: r²SCAN) used 28 vCPU-minutes.", "Of these, the runs added for the analysis of the Fermi level (methods run: r²SCAN) used 24 vCPU-minutes.", "A calculation may also rest on runs that weren't added for it."]}}